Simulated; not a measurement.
{"formula": "RuOF2", "space_group": "Pca2_1", "property": "effective masses", "method": {"name": "r²SCAN+rVV10 without spin–orbit coupling or phonons, as the bare bands' conductivity masses, averaged over each edge's carriers at 300 K", "program": "The DFT code and BoltzTraP2 26.3.1"}, "notes": ["The layers lie in the ac plane.", "A carrier's mass is the harmonic mean over directions.", "The distance to the next band is the least at one k-point, among the states within 0.1 eV of the edge.", "The moments are held in their order, which a real crystal may have lost at 300 K. Another order, even of nearly the same energy, can halve or double a heavy mass.", "Values are capped at 50 mₑ. A heavier mass is only rough, and the interpolation's noise can make it far too light.", "Coordinates of k are in the reciprocal axes of the conventional cell.", "The remaining notes are on the crystal's structure and ground state.", "Without a U, the gap in r²SCAN+rVV10 of a compound with moments on an open d shell can be several times too narrow.", "r²SCAN+rVV10 can choose the wrong magnetic order, or give one to a crystal that really has none."], "caution": "Some of these results are doubtful; see the notes after them.", "structure": {"cell": {"a": 4.938, "b": 7.388, "c": 4.926}, "sites": [["Ru", "4a", 0.0093, 0.1585, 0], ["O", "4a", 0.1549, 0.0672, 0.3519], ["F", "4a", 0.1409, 0.3797, 0.1014], ["F", "4a", 0.157, 0.7457, 0.1562]], "relaxed_in": "r²SCAN+rVV10", "starting_structure": "a calculated one from the Open Quantum Materials Database"}, "values": {"electron_mass_mₑ": 4.0, "electron_masses_by_direction_mₑ": {"along c": 1.8, "along a": 5.3, "along b": "over 50"}, "electron_mass_within_layers_mₑ": 2.7, "electron_density_of_states_mass_mₑ": 5.2, "effective_density_of_conduction_states_at_300_K_per_cm3": 3e+20, "conduction_bottom_at": "Γ", "distance_to_the_next_conduction_band_of_its_spin_eV": 0.24, "hole_mass_mₑ": 8.9, "hole_masses_by_direction_mₑ": {"along a": 5.5, "along c": 7.7, "along b": 37}, "hole_mass_within_layers_mₑ": 6.4, "hole_density_of_states_mass_mₑ": 8.8, "effective_density_of_valence_states_at_300_K_per_cm3": 6.6e+20, "valence_top_at": "zone-boundary point k = (0.5, 0, 0)", "distance_to_the_next_valence_band_of_its_spin_eV": 0.01}, "ground_state": {"method": "r²SCAN+rVV10", "program": "dft", "energy_above_hull_meV_per_atom": 51, "magnetic_order": "antiferromagnetic"}, "notes_on_the_results": {"notes": ["Electrons, whose edge lies at Γ: 1.79 mₑ along c, 5.32 along a and 180 along b, with a harmonic mean of 3.99. Within the layers the mass runs from 1.79 mₑ along c to 5.32 along a, with a harmonic mean of 2.68. Their density-of-states mass, with all bands and valleys, is 5.23 mₑ. At the edge's own wavevector, the next band of its spin lies 0.41 eV higher. Among the states within 0.1 eV of the edge, that vertical distance falls to about 0.24 eV.", "The gap of these bands, 0.63 eV, is well under HSE06's, 2.19, so their edges may be other states than the real ones, or have other shapes.", "The remaining notes are on the crystal's structure and ground state.", "Another structure of this formula, one from OQMD in space group Immm, lies 20 meV per atom below the crystal.", "The ground state leaves out spin–orbit coupling, which is strong on Ru, and can change or remove the moments, and with them the order and any gap."], "on_the_method": {"known_error": "We have no test on magnets or on bands as narrow as its electrons' and holes', whose masses depend strongly on the functional, and whose real carriers often hop as small polarons."}}, "run_times": {"this_property": ["r²SCAN+rVV10 single point with band energies, 5 runs (16 atoms, 216 k-points, spin-polarised): from 26 s (bands at 88 k-points) to 70 s (bands at 320 k-points) on 16 vCPUs (AMD EPYC), summing to 4.2 min.", "BoltzTraP2, band interpolation and Boltzmann transport (16 atoms, 12 bands, 606 irreducible k-points): 12 s on 4 vCPUs (AMD EPYC).", "Together these used 67 vCPU-minutes."]}}